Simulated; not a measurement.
{"material": "amorphous Ta₀.₇Y₀.₃O₂.₂ on Ge", "family": "amorphous insulators on silicon, germanium and other cubic channels", "design": {"channel": "Ge", "host": "Ta", "guest": "Y", "share": 0.3, "nitrogen": 0}, "what": "one periodic stack of amorphous Ta₀.₇Y₀.₃O₂.₂ and Ge(001), with two interfaces", "formula": "Ta28Y12Ge88O104", "method": "A stack is periodic, with two abrupt interfaces on Ge(001), and has no native oxide, interlayer, hydrogen or fixed charge. The insulator has just enough extra anions to take the electrons of the faces' cut bonds. The insulator was melted and quenched between the faces by the learned potential PET-MAD, with every mass set to 25 u, under restraints that keep the channel whole, its back bonds free of anions, the anions apart and the film unpolarised. Then r²SCAN relaxed it for up to about eight steps at one k-point, with the channel's inner planes held, and lined up the two sides by the potentials at their atoms. The insulator's edges are medians over 6 cells of the glass alone, which PET-MAD quenched and r²SCAN relaxed. They are from PBE0 with 1/ε∞ of exact exchange, in one snapshot of PET-MAD's zero-point and 300 K vibrations. The channel's edges are HSE06's at r²SCAN's lattice, with the valence edge raised as spin–orbit coupling raises r²SCAN's. The code is our DFT code, but for the channel's lattice and spin–orbit shift and the glass's ε∞, which are VASP's.", "check_against_measurements": {"summary": "This method failed its check, against internal photoemission from one group on 12 channels and photoemission from seven groups on silicon. Between channels, a change in the insulator's conduction edge over the channel's valence edge was 0.68 eV off (root mean square), where 0.5 was allowed and predicting no change gives 0.70. A change of insulator was 0.69 eV off for electrons, against 0.64, and 0.87 for holes, against 0.92. Without silica, both were about twice as far off as predicting no change. Against internal photoemission, the conduction edges of insulators other than silica lay 0.5 eV too low on silicon, on average, and 0.5 eV too high on germanium. Barriers for holes were 0.7 eV too high on average, and Al₂O₃'s and HfO₂'s on silicon 0.9 to 2.3 eV too high. Nine of the alloy channels weren't compared, SiGe among them. The channel's gap, which the barrier for electrons subtracts, is unchecked, as are the density, the permittivity and the bonds.", "properties": {}}, "caveats": ["The potential feels no long-range field, and it sets where the ions near the interface end up, and so the interface's dipole. Melting eight pairs again in r²SCAN moved their mean barriers by up to 0.7 eV, and the standard errors leave that out.", "A stack has a gap if r²SCAN gives it over 0.3 eV at its one k-point. The others are averaged in, and the mean is unsound if they are the majority.", "By our own rule, a cell is partly crystallised if its cations' strongest Bragg peak is over half a perfect crystal's. Glassy ones have 0.15 to 0.4 of it, and some lie between.", "The hybrid's gaps of these glasses can miss those of real films by about 2 eV either way. Silica's is 9.9 eV against a measured 8.9 (Afanas'ev and Stesmans, 2000)."], "this_stack": {"electron_barrier_ev": 2.024, "hole_barrier_ev": 3.212, "r2scan_gap_at_one_k_point_ev": 1.059}, "mean_of_all_stacks": {"electron_barrier_ev": 1.886, "hole_barrier_ev": 3.35, "percent_with_a_gap": 100.0}, "partly_crystallised": false, "strongest_bragg_peak_of_the_cations": 0.241, "mean_atom_of_the_channel_faces": {"bonds_to_insulator_anions": 2.062, "bonds_to_insulator_cations": 0.0, "bonds_along_the_face": 0.0, "share_with_under_four_bonds": 0.0}, "largest_force_left_ev_angstrom": 0.231, "quench_ps": 13.8, "structure_from_learned_potential": {"lattice_angstrom": [[11.361, 0.0, 0.0], [0.0, 11.361, 0.0], [0.0, 0.0, 32.959]], "sites_fractional": [["Ge", 0.0248, 0.0157, 0.4233], ["Ge", 0.226, 0.2277, 0.436], ["Ge", 0.0156, 0.5172, 0.4322], ["Ge", 0.2279, 0.7278, 0.4304], ["Ge", 0.5288, 0.0249, 0.4274], ["Ge", 0.73, 0.2335, 0.4231], ["Ge", 0.5107, 0.5054, 0.4319], ["Ge", 0.7143, 0.7231, 0.431], ["Ge", 0.1252, 0.3726, 0.3906], ["Ge", 0.3722, 0.1287, 0.3902], ["Ge", 0.1338, 0.8732, 0.3845], ["Ge", 0.373, 0.6192, 0.3896], ["Ge", 0.6186, 0.376, 0.3852], ["Ge", 0.8736, 0.1205, 0.3852], ["Ge", 0.6224, 0.871, 0.3864], ["Ge", 0.8701, 0.6238, 0.3902], ["Ge", 0.9994, 0.2517, 0.3455], ["Ge", 0.2565, 0.0021, 0.3444], ["Ge", 0.9968, 0.7491, 0.3458], ["Ge", 0.2491, 0.4965, 0.3461], ["Ge", 0.494, 0.25, 0.3447], ["Ge", 0.7494, 0.9944, 0.3439], ["Ge", 0.4935, 0.7476, 0.3454], ["Ge", 0.7505, 0.4994, 0.3451], ["Ge", 0.125, 0.125, 0.3016], ["Ge", 0.375, 0.375, 0.3016], ["Ge", 0.125, 0.625, 0.3016], ["Ge", 0.375, 0.875, 0.3016], ["Ge", 0.625, 0.125, 0.3016], ["Ge", 0.875, 0.375, 0.3016], ["Ge", 0.625, 0.625, 0.3016], ["Ge", 0.875, 0.875, 0.3016], ["Ge", 0.0, 0.0, 0.2585], ["Ge", 0.25, 0.25, 0.2585], ["Ge", 0.0, 0.5, 0.2585], ["Ge", 0.25, 0.75, 0.2585], ["Ge", 0.5, 0.0, 0.2585], ["Ge", 0.75, 0.25, 0.2585], ["Ge", 0.5, 0.5, 0.2585], ["Ge", 0.75, 0.75, 0.2585], ["Ge", 0.125, 0.375, 0.2154], ["Ge", 0.375, 0.125, 0.2154], ["Ge", 0.125, 0.875, 0.2154], ["Ge", 0.375, 0.625, 0.2154], ["Ge", 0.625, 0.375, 0.2154], ["Ge", 0.875, 0.125, 0.2154], ["Ge", 0.625, 0.875, 0.2154], ["Ge", 0.875, 0.625, 0.2154], ["Ge", 0.0, 0.25, 0.1723], ["Ge", 0.25, 0.0, 0.1723], ["Ge", 0.0, 0.75, 0.1723], ["Ge", 0.25, 0.5, 0.1723], ["Ge", 0.5, 0.25, 0.1723], ["Ge", 0.75, 0.0, 0.1723], ["Ge", 0.5, 0.75, 0.1723], ["Ge", 0.75, 0.5, 0.1723], ["Ge", 0.125, 0.125, 0.1293], ["Ge", 0.375, 0.375, 0.1293], ["Ge", 0.125, 0.625, 0.1293], ["Ge", 0.375, 0.875, 0.1293], ["Ge", 0.625, 0.125, 0.1293], ["Ge", 0.875, 0.375, 0.1293], ["Ge", 0.625, 0.625, 0.1293], ["Ge", 0.875, 0.875, 0.1293], ["Ge", 0.0079, 0.0001, 0.084], ["Ge", 0.2468, 0.2493, 0.0842], ["Ge", 0.9985, 0.5073, 0.0838], ["Ge", 0.2483, 0.7504, 0.0833], ["Ge", 0.4966, 0.0051, 0.0841], ["Ge", 0.7455, 0.2556, 0.0869], ["Ge", 0.502, 0.5025, 0.0857], ["Ge", 0.7499, 0.7508, 0.0849], ["Ge", 0.135, 0.388, 0.0416], ["Ge", 0.3657, 0.1224, 0.0385], ["Ge", 0.1306, 0.8755, 0.0357], ["Ge", 0.3797, 0.6243, 0.0419], ["Ge", 0.6233, 0.3783, 0.0419], ["Ge", 0.8834, 0.1424, 0.0474], ["Ge", 0.6311, 0.8866, 0.0426], ["Ge", 0.8591, 0.6184, 0.0387], ["Ge", 0.9854, 0.2856, 0.0027], ["Ge", 0.2821, 0.9706, 0.9872], ["Ge", 0.9651, 0.7767, 0.9995], ["Ge", 0.2833, 0.4828, 0.9952], ["Ge", 0.48, 0.268, 0.0006], ["Ge", 0.7773, 0.0089, 0.0043], ["Ge", 0.4945, 0.7671, 0.0025], ["Ge", 0.7559, 0.4635, 0.9869], ["Ta", 0.5932, 0.3322, 0.7485], ["O", 0.7794, 0.1259, 0.6021], ["O", 0.7643, 0.0963, 0.9598], ["O", 0.1792, 0.1683, 0.8905], ["O", 0.2625, 0.2616, 0.4863], ["O", 0.0445, 0.2033, 0.9622], ["O", 0.8689, 0.6697, 0.7884], ["O", 0.4827, 0.4257, 0.5526], ["O", 0.5714, 0.5456, 0.8846], ["O", 0.6611, 0.6702, 0.5455], ["O", 0.5773, 0.7889, 0.8749], ["Ta", 0.6837, 0.915, 0.8733], ["Ta", 0.4949, 0.413, 0.8634], ["O", 0.5386, 0.3586, 0.8129], ["O", 0.0059, 0.9735, 0.5439], ["O", 0.438, 0.4248, 0.4697], ["O", 0.6762, 0.477, 0.7574], ["O", 0.7612, 0.5756, 0.9471], ["Ta", 0.2612, 0.2156, 0.6192], ["O", 0.8344, 0.4772, 0.5434], ["Y", 0.5571, 0.1513, 0.8315], ["O", 0.8789, 0.0791, 0.7958], ["O", 0.2196, 0.6353, 0.8371], ["O", 0.4041, 0.6276, 0.7921], ["O", 0.2599, 0.9957, 0.935], ["O", 0.7349, 0.2629, 0.5321], ["O", 0.9647, 0.3104, 0.7564], ["Ta", 0.6878, 0.2088, 0.9271], ["O", 0.2596, 0.0082, 0.5163], ["O", 0.284, 0.7704, 0.4786], ["Ta", 0.0242, 0.8492, 0.5828], ["O", 0.0736, 0.5083, 0.5857], ["O", 0.5538, 0.1863, 0.9635], ["O", 0.9808, 0.9165, 0.4608], ["Y", 0.0817, 0.6021, 0.5289], ["O", 0.8111, 0.1611, 0.6869], ["O", 0.8109, 0.3274, 0.455], ["O", 0.8481, 0.2558, 0.9081], ["O", 0.2743, 0.6, 0.649], ["O", 0.9883, 0.1976, 0.8414], ["O", 0.3941, 0.864, 0.9793], ["Ta", 0.1314, 0.5117, 0.6373], ["O", 0.6131, 0.615, 0.4498], ["O", 0.0601, 0.6626, 0.6516], ["O", 0.4947, 0.1747, 0.7622], ["Y", 0.4858, 0.9751, 0.6058], ["Ta", 0.3554, 0.3842, 0.5215], ["O", 0.1987, 0.4561, 0.7162], ["Ta", 0.6969, 0.209, 0.6464], ["O", 0.392, 0.09, 0.8569], ["O", 0.231, 0.5471, 0.9513], ["O", 0.6902, 0.369, 0.946], ["Ta", 0.9195, 0.7586, 0.8953], ["O", 0.6889, 0.3496, 0.619], ["Ta", 0.3639, 0.8924, 0.5076], ["O", 0.8829, 0.9053, 0.9885], ["O", 0.647, 0.7304, 0.7787], ["Ta", 0.1202, 0.9424, 0.7493], ["O", 0.3201, 0.2346, 0.6851], ["O", 0.8641, 0.4188, 0.8316], ["Y", 0.218, 0.7864, 0.6496], ["O", 0.1476, 0.018, 0.831], ["Ta", 0.8741, 0.8921, 0.5045], ["O", 0.2531, 0.3854, 0.6323], ["Y", 0.1757, 0.5208, 0.8915], ["O", 0.7654, 0.9071, 0.555], ["O", 0.2516, 0.5035, 0.5231], ["Ta", 0.8347, 0.0902, 0.7383], ["O", 0.4276, 0.8525, 0.5558], ["O", 0.6371, 0.0619, 0.8926], ["O", 0.8127, 0.0524, 0.5], ["O", 0.328, 0.0671, 0.6175], ["O", 0.009, 0.4395, 0.6698], ["Ta", 0.7607, 0.621, 0.7521], ["O", 0.9713, 0.0425, 0.894], ["Y", 0.0463, 0.7011, 0.8108], ["Ta", 0.7278, 0.0993, 0.5485], ["O", 0.2529, 0.0519, 0.7446], ["O", 0.3098, 0.8588, 0.8623], ["O", 0.0478, 0.378, 0.8966], ["Y", 0.6609, 0.4791, 0.5719], ["O", 0.7243, 0.6127, 0.6183], ["O", 0.1167, 0.631, 0.4502], ["Ta", 0.5533, 0.7495, 0.6705], ["O", 0.2072, 0.804, 0.7807], ["O", 0.5668, 0.1174, 0.6419], ["O", 0.9879, 0.744, 0.9467], ["O", 0.5439, 0.2782, 0.8892], ["Ta", 0.3353, 0.196, 0.7408], ["O", 0.5398, 0.851, 0.7149], ["Ta", 0.0246, 0.2081, 0.9045], ["O", 0.9923, 0.037, 0.7269], ["Y", 0.1338, 0.1426, 0.5367], ["O", 0.5086, 0.5973, 0.6771], ["O", 0.5729, 0.0659, 0.5519], ["O", 0.902, 0.4022, 0.9779], ["O", 0.0854, 0.5276, 0.7779], ["O", 0.733, 0.6992, 0.7003], ["O", 0.4413, 0.8725, 0.7895], ["O", 0.3331, 0.4316, 0.8576], ["Ta", 0.8603, 0.2685, 0.812], ["O", 0.9921, 0.2607, 0.5242], ["Ta", 0.6535, 0.6733, 0.9131], ["O", 0.8906, 0.7665, 0.6082], ["O", 0.4775, 0.9497, 0.4709], ["O", 0.1406, 0.8476, 0.7067], ["O", 0.0355, 0.8346, 0.8637], ["Ta", 0.0319, 0.4421, 0.7321], ["O", 0.4168, 0.8166, 0.6481], ["O", 0.2515, 0.2849, 0.7758], ["O", 0.7561, 0.8244, 0.92], ["O", 0.0032, 0.8883, 0.7877], ["O", 0.7317, 0.2211, 0.8416], ["O", 0.3863, 0.3747, 0.976], ["O", 0.1148, 0.1785, 0.6042], ["Ta", 0.9817, 0.0037, 0.8379], ["O", 0.9441, 0.7543, 0.5288], ["O", 0.7645, 0.8062, 0.4722], ["O", 0.7908, 0.6498, 0.8766], ["Y", 0.2823, 0.4793, 0.7866], ["O", 0.7413, 0.2317, 0.7625], ["O", 0.1483, 0.7492, 0.5709], ["O", 0.2968, 0.2609, 0.563], ["O", 0.8936, 0.5438, 0.7228], ["Ta", 0.3285, 0.7597, 0.8152], ["Ta", 0.7304, 0.7567, 0.5844], ["O", 0.5574, 0.7016, 0.9584], ["O", 0.6351, 0.9709, 0.8185], ["O", 0.6147, 0.3034, 0.6949], ["Ta", 0.2625, 0.0201, 0.8771], ["Y", 0.3708, 0.4553, 0.6807], ["O", 0.0026, 0.615, 0.8787], ["Y", 0.869, 0.4586, 0.8967], ["O", 0.6293, 0.8307, 0.6234], ["O", 0.9799, 0.4761, 0.482], ["Ta", 0.8679, 0.352, 0.5099], ["O", 0.097, 0.9196, 0.6248], ["O", 0.4347, 0.3922, 0.7407], ["O", 0.6258, 0.1353, 0.446], ["Y", 0.8755, 0.6186, 0.6591], ["Ta", 0.5937, 0.8776, 0.7693], ["O", 0.8364, 0.8916, 0.8521], ["O", 0.1143, 0.1208, 0.4494], ["O", 0.7228, 0.9727, 0.7404]]}, "structure_after_r2scan": {"lattice_angstrom": [[11.361, 0.0, 0.0], [0.0, 11.361, 0.0], [0.0, 0.0, 32.959]], "sites_fractional": [["Ge", 0.0221, 0.0133, 0.4247], ["Ge", 0.2286, 0.2323, 0.4327], ["Ge", 0.0156, 0.5213, 0.4335], ["Ge", 0.227, 0.7265, 0.4324], ["Ge", 0.5284, 0.027, 0.4289], ["Ge", 0.7237, 0.2362, 0.4236], ["Ge", 0.5162, 0.5171, 0.4293], ["Ge", 0.7191, 0.7283, 0.4303], ["Ge", 0.1234, 0.377, 0.3908], ["Ge", 0.3729, 0.127, 0.3901], ["Ge", 0.1314, 0.8702, 0.3863], ["Ge", 0.3724, 0.6249, 0.3893], ["Ge", 0.6177, 0.3784, 0.3842], ["Ge", 0.8724, 0.1235, 0.3873], ["Ge", 0.6226, 0.8753, 0.3874], ["Ge", 0.8712, 0.6243, 0.3906], ["Ge", 0.9997, 0.2521, 0.3456], ["Ge", 0.2544, 0.0, 0.3446], ["Ge", 0.9965, 0.7482, 0.3454], ["Ge", 0.2496, 0.4983, 0.3456], ["Ge", 0.494, 0.2492, 0.3439], ["Ge", 0.7506, 0.9968, 0.3442], ["Ge", 0.4952, 0.7509, 0.345], ["Ge", 0.752, 0.5003, 0.3444], ["Ge", 0.125, 0.125, 0.3016], ["Ge", 0.375, 0.375, 0.3016], ["Ge", 0.125, 0.625, 0.3016], ["Ge", 0.375, 0.875, 0.3016], ["Ge", 0.625, 0.125, 0.3016], ["Ge", 0.875, 0.375, 0.3016], ["Ge", 0.625, 0.625, 0.3016], ["Ge", 0.875, 0.875, 0.3016], ["Ge", 0.0, 0.0, 0.2585], ["Ge", 0.25, 0.25, 0.2585], ["Ge", 0.0, 0.5, 0.2585], ["Ge", 0.25, 0.75, 0.2585], ["Ge", 0.5, 0.0, 0.2585], ["Ge", 0.75, 0.25, 0.2585], ["Ge", 0.5, 0.5, 0.2585], ["Ge", 0.75, 0.75, 0.2585], ["Ge", 0.125, 0.375, 0.2154], ["Ge", 0.375, 0.125, 0.2154], ["Ge", 0.125, 0.875, 0.2154], ["Ge", 0.375, 0.625, 0.2154], ["Ge", 0.625, 0.375, 0.2154], ["Ge", 0.875, 0.125, 0.2154], ["Ge", 0.625, 0.875, 0.2154], ["Ge", 0.875, 0.625, 0.2154], ["Ge", 0.0, 0.25, 0.1723], ["Ge", 0.25, 0.0, 0.1723], ["Ge", 0.0, 0.75, 0.1723], ["Ge", 0.25, 0.5, 0.1723], ["Ge", 0.5, 0.25, 0.1723], ["Ge", 0.75, 0.0, 0.1723], ["Ge", 0.5, 0.75, 0.1723], ["Ge", 0.75, 0.5, 0.1723], ["Ge", 0.125, 0.125, 0.1293], ["Ge", 0.375, 0.375, 0.1293], ["Ge", 0.125, 0.625, 0.1293], ["Ge", 0.375, 0.875, 0.1293], ["Ge", 0.625, 0.125, 0.1293], ["Ge", 0.875, 0.375, 0.1293], ["Ge", 0.625, 0.625, 0.1293], ["Ge", 0.875, 0.875, 0.1293], ["Ge", 0.0076, 0.9978, 0.0845], ["Ge", 0.2499, 0.2453, 0.0854], ["Ge", 1.0, 0.5055, 0.085], ["Ge", 0.2486, 0.7485, 0.0849], ["Ge", 0.4976, 0.0026, 0.0851], ["Ge", 0.7486, 0.2516, 0.088], ["Ge", 0.5045, 0.4993, 0.0872], ["Ge", 0.7522, 0.7482, 0.0857], ["Ge", 0.1354, 0.3816, 0.044], ["Ge", 0.3666, 0.1171, 0.0393], ["Ge", 0.128, 0.8684, 0.0369], ["Ge", 0.378, 0.6181, 0.0451], ["Ge", 0.622, 0.3692, 0.044], ["Ge", 0.8789, 0.1347, 0.047], ["Ge", 0.63, 0.8814, 0.0439], ["Ge", 0.8557, 0.608, 0.0404], ["Ge", 0.9892, 0.2756, 0.0057], ["Ge", 0.2802, 0.9629, 0.9909], ["Ge", 0.9623, 0.7646, 0.0038], ["Ge", 0.2878, 0.4728, 0.9993], ["Ge", 0.4858, 0.2571, 0.0022], ["Ge", 0.7731, 0.9992, 0.0042], ["Ge", 0.4913, 0.7599, 0.0074], ["Ge", 0.7551, 0.447, 0.9908], ["Ta", 0.5742, 0.3228, 0.7581], ["O", 0.7798, 0.1295, 0.6114], ["O", 0.7673, 0.0707, 0.9567], ["O", 0.1871, 0.1592, 0.893], ["O", 0.2754, 0.2738, 0.4808], ["O", 0.0583, 0.1931, 0.9669], ["O", 0.8638, 0.6462, 0.7962], ["O", 0.4864, 0.4332, 0.5503], ["O", 0.565, 0.521, 0.8942], ["O", 0.6597, 0.6594, 0.5531], ["O", 0.567, 0.7631, 0.8797], ["Ta", 0.6688, 0.8936, 0.8761], ["Ta", 0.4862, 0.3913, 0.8727], ["O", 0.5365, 0.3418, 0.8223], ["O", 0.0138, 0.9359, 0.5516], ["O", 0.4419, 0.4444, 0.4685], ["O", 0.673, 0.4567, 0.7676], ["O", 0.7575, 0.5616, 0.9531], ["Ta", 0.248, 0.1979, 0.6008], ["O", 0.8399, 0.4744, 0.5497], ["Y", 0.5597, 0.1318, 0.8366], ["O", 0.8681, 0.0588, 0.8033], ["O", 0.2134, 0.6206, 0.8417], ["O", 0.4063, 0.6131, 0.8035], ["O", 0.2595, 0.9842, 0.9384], ["O", 0.7325, 0.264, 0.5403], ["O", 0.944, 0.2773, 0.7653], ["Ta", 0.6952, 0.1925, 0.9261], ["O", 0.256, 0.0179, 0.5155], ["O", 0.2874, 0.7793, 0.4788], ["Ta", 0.0151, 0.811, 0.5902], ["O", 0.0648, 0.4575, 0.5949], ["O", 0.5707, 0.1725, 0.9691], ["O", 0.9957, 0.9379, 0.4718], ["Y", 0.0619, 0.5607, 0.5391], ["O", 0.7951, 0.1642, 0.6976], ["O", 0.7812, 0.3324, 0.4606], ["O", 0.8633, 0.2405, 0.9171], ["O", 0.2604, 0.5441, 0.6545], ["O", 0.9825, 0.1808, 0.8472], ["O", 0.3916, 0.8563, 0.9841], ["Ta", 0.113, 0.4579, 0.6481], ["O", 0.6187, 0.6221, 0.4503], ["O", 0.044, 0.6108, 0.6606], ["O", 0.4835, 0.1635, 0.7728], ["Y", 0.4799, 0.9658, 0.6114], ["Ta", 0.3588, 0.392, 0.5171], ["O", 0.1701, 0.4131, 0.7141], ["Ta", 0.6878, 0.211, 0.6551], ["O", 0.3868, 0.0744, 0.8555], ["O", 0.232, 0.5414, 0.9567], ["O", 0.699, 0.352, 0.9466], ["Ta", 0.9083, 0.7429, 0.8996], ["O", 0.6881, 0.357, 0.6291], ["Ta", 0.3624, 0.902, 0.5083], ["O", 0.8834, 0.8953, 0.9949], ["O", 0.6447, 0.7166, 0.7834], ["Ta", 0.1037, 0.9106, 0.751], ["O", 0.331, 0.2168, 0.706], ["O", 0.8501, 0.3962, 0.8398], ["Y", 0.2096, 0.7324, 0.6535], ["O", 0.1427, 0.9983, 0.837], ["Ta", 0.8806, 0.8765, 0.5105], ["O", 0.2311, 0.3203, 0.6399], ["Y", 0.1725, 0.5153, 0.8977], ["O", 0.7767, 0.8911, 0.5617], ["O", 0.2408, 0.4965, 0.5255], ["Ta", 0.8259, 0.078, 0.7457], ["O", 0.4168, 0.8625, 0.5581], ["O", 0.6168, 0.0324, 0.8981], ["O", 0.8381, 0.0497, 0.5142], ["O", 0.3218, 0.0647, 0.6187], ["O", 0.9751, 0.3951, 0.6768], ["Ta", 0.7549, 0.5996, 0.7598], ["O", 0.9834, 0.0273, 0.8999], ["Y", 0.0421, 0.68, 0.8156], ["Ta", 0.7354, 0.1028, 0.5576], ["O", 0.2277, 0.0233, 0.7532], ["O", 0.3114, 0.8432, 0.8666], ["O", 0.0519, 0.3665, 0.9018], ["Y", 0.6542, 0.4705, 0.5757], ["O", 0.6751, 0.6153, 0.6306], ["O", 0.116, 0.6315, 0.4527], ["Ta", 0.5512, 0.7029, 0.6693], ["O", 0.1992, 0.7829, 0.7846], ["O", 0.5617, 0.1177, 0.6468], ["O", 0.9787, 0.7314, 0.9507], ["O", 0.5319, 0.2533, 0.8967], ["Ta", 0.3191, 0.1643, 0.7568], ["O", 0.5462, 0.81, 0.7146], ["Ta", 0.0327, 0.1972, 0.9094], ["O", 0.9719, 0.0103, 0.7307], ["Y", 0.0802, 0.0958, 0.5198], ["O", 0.4921, 0.5616, 0.6845], ["O", 0.585, 0.0544, 0.5609], ["O", 0.9051, 0.3938, 0.9823], ["O", 0.0825, 0.4994, 0.7818], ["O", 0.732, 0.6638, 0.7065], ["O", 0.4313, 0.8577, 0.7886], ["O", 0.3252, 0.4159, 0.8653], ["Ta", 0.8477, 0.2465, 0.8213], ["O", 0.9859, 0.2639, 0.519], ["Ta", 0.6457, 0.6553, 0.9189], ["O", 0.8786, 0.7223, 0.6138], ["O", 0.4835, 0.9581, 0.4746], ["O", 0.1294, 0.8103, 0.7099], ["O", 0.0286, 0.8154, 0.8676], ["Ta", 0.0166, 0.4079, 0.7392], ["O", 0.4108, 0.769, 0.6484], ["O", 0.2413, 0.2732, 0.7869], ["O", 0.7457, 0.8044, 0.9246], ["O", 0.9946, 0.8672, 0.7927], ["O", 0.7301, 0.1955, 0.8608], ["O", 0.3925, 0.368, 0.9789], ["O", 0.1064, 0.1529, 0.5819], ["Ta", 0.9778, 0.9831, 0.8445], ["O", 0.9438, 0.7329, 0.5321], ["O", 0.7768, 0.8084, 0.4727], ["O", 0.7843, 0.6294, 0.8823], ["Y", 0.2799, 0.4641, 0.7975], ["O", 0.7179, 0.2111, 0.7782], ["O", 0.1339, 0.7022, 0.5828], ["O", 0.3271, 0.263, 0.5571], ["O", 0.8879, 0.517, 0.7309], ["Ta", 0.3253, 0.7483, 0.8192], ["Ta", 0.7217, 0.7527, 0.5915], ["O", 0.5525, 0.6863, 0.9647], ["O", 0.6258, 0.9452, 0.8218], ["O", 0.5965, 0.295, 0.7037], ["Ta", 0.2615, 0.008, 0.8802], ["Y", 0.3627, 0.4064, 0.6875], ["O", 0.9964, 0.5989, 0.8839], ["Y", 0.8687, 0.4441, 0.9043], ["O", 0.6227, 0.834, 0.6278], ["O", 0.9669, 0.4782, 0.4825], ["Ta", 0.8592, 0.3549, 0.5111], ["O", 0.0866, 0.8768, 0.633], ["O", 0.4277, 0.4001, 0.7522], ["O", 0.6276, 0.1346, 0.4485], ["Y", 0.8545, 0.5675, 0.6648], ["Ta", 0.5847, 0.8575, 0.7681], ["O", 0.8312, 0.8795, 0.8606], ["O", 0.1144, 0.1259, 0.4478], ["O", 0.7086, 0.9654, 0.7448]]}, "definitions": "The barrier for holes is the channel's valence edge less the insulator's, and that for electrons is the insulator's conduction edge less the channel's. By our own rule, the glass's valence edge passes over one filled level for every 20 anions, which in oxides usually puts it 0.2 to 0.7 eV under the highest, and with nitrogen can put it further. Its conduction edge passes over up to as many empty levels that are spread over fewer than ten atoms.", "run_times": ["r²SCAN and HSE06 on the channel's crystal in our DFT code (8 atoms): 44 s on 16 vCPUs (Intel Xeon).", "melt, quench and vibrations of the glass with PET-MAD, 6 runs (96 atoms): 1,650 to 1,811 s each on 4 vCPUs (AMD EPYC).", "r²SCAN relaxation of the glass in our DFT code, 6 runs (96 atoms): 253 to 549 s each on 16 vCPUs (AMD EPYC, Intel Xeon).", "levels of the glass in our DFT code, once with HSE06 and twice with dielectric-dependent PBE0, 6 runs (96 atoms): 205 to 773 s each on 16 vCPUs (AMD EPYC, Intel Xeon).", "melt and quench of the insulator on the channel with PET-MAD, 10 runs (232 atoms): 1,030 to 1,178 s each on 16 vCPUs (AMD EPYC).", "r²SCAN relaxation of the stack in our DFT code, 10 runs (232 atoms): 278 to 1,105 s each on 16 vCPUs (AMD EPYC, Intel Xeon)."]}